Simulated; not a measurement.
{"formula": "Sr2SiO4", "space_group": "P2_1/c", "property": "band gap's change with temperature", "method": {"name": "the non-adiabatic theory of Allen, Heine and Cardona, with r²SCAN's electrons and harmonic phonons from displaced atoms in a supercell, and a learned potential's thermal expansion", "program": "VASP 6.6.1, with our DFT code for the Born charges, the electronic permittivity and the expansion's effect on the gap; UPET 0.3.1 for the learned potentials; phonopy 4.13.0 to test the phonons; and our own scripts for the force constants, the longest polar waves, Fröhlich's estimate and the expansion", "known_error": "In our tests on tetrahedral group IV, III–V and II–VI semiconductors, 12 slopes near 300 K were typically 12% off measurement, mostly too gentle, and 15 zero-point shifts 40% off (most against the values in Miglio et al., arXiv:2011.12765), mostly too large in size, but other crystals may err far more: in LiH the method missed nearly all of the gap's measured fall from 0 to 300 K."}, "notes": ["Each shift, and each change of the cell, is from the static crystal, whose atoms are at rest. A band edge's shift is positive upward in energy. The edges' wave vectors are the ground state's, and a real or warm crystal may order its valleys otherwise. Excitons, spin–orbit coupling and the phonons' anharmonicity are left out.", "The thermal expansion is by the quasi-harmonic approximation to first order, in the learned potential PET-OMAD, on a structure that the potential relaxed and DFT didn't. Its strains are put on the cell that is given, and DFT gives their effect on the gap.", "Such potentials' expansions are typically 10 to 20% off measurement, and sometimes far more, and they often err on which axis expands more.", "The phonons were calculated in one supercell, of 56 atoms and with one wave vector for its electrons, and interpolated to a mesh of 16×10×8, with a correction for longer polar waves.", "A broadening of the levels by 20 meV leaves the polar phonons' part of the slope unsure by about 20%, and usually too steep.", "Fröhlich's binding, αħω, is what the field of the polar phonons alone would give a carrier at its band edge, and is only for comparison. Its mass is the square of the mean of √m over directions and over the edge's bands, a polar phonon's energy from the edge.", "A band edge's k is in the reciprocal vectors of the cell that is given.", "The gap at 300 K is the ground state's gap plus the shift, so it has that gap's error.", "The remaining notes are on the crystal's structure and ground state.", "The gap in r²SCAN is typically 20 to 30% too narrow, by our tests."], "caution": "Some of these results are doubtful; see the notes after them.", "values": {"slope_at_300_K_meV_per_K": -1.58, "zero_point_shift_meV": -651, "shift_at_300_K_meV": -936, "change_from_0_to_300_K_meV": -285, "band_gap_at_300_K_in_r²SCAN_eV": 4.47, "by_vibrations_at_a_fixed_lattice": {"slope_at_300_K_meV_per_K": -1.32, "zero_point_shift_meV": -596, "shift_at_300_K_meV": -829}, "by_thermal_expansion": {"slope_at_300_K_meV_per_K": -0.26, "zero_point_shift_meV": -55, "shift_at_300_K_meV": -108}, "valence_edge_at_a_fixed_lattice": {"at": "the zone-boundary point k = (0.5, 0, 0)", "slope_at_300_K_meV_per_K": 0.83, "zero_point_shift_meV": 389, "shift_at_300_K_meV": 537}, "conduction_edge_at_a_fixed_lattice": {"at": "Γ", "slope_at_300_K_meV_per_K": -0.49, "zero_point_shift_meV": -207, "shift_at_300_K_meV": -292}, "frohlich_coupling": {"hole": 7.5, "electron": 2.7}, "frohlich_binding_meV": {"hole": 378, "electron": 140}, "frohlich_mass_m_e": {"hole": 3.2, "electron": 0.44}, "mean_electronic_permittivity": 3.1, "mean_static_permittivity": 12.3, "mean_polar_phonon_meV": 51, "mean_phonon_meV": 46, "rms_displacement_along_one_axis_pm": {"O": {"0 K": 6.1, "300 K": 10.0}, "Si": {"0 K": 4.1, "300 K": 6.8}, "Sr": {"0 K": 4.1, "300 K": 8.7}}, "volume_change_in_a_learned_potential_percent": {"0 K": 0.76, "300 K": 1.45}, "axes_change_at_300_K_in_a_learned_potential_percent": {"a": 0.14, "b": 0.31, "c": 1.04}}, "structure": {"cell": {"a": 5.672, "b": 7.089, "c": 11.007, "beta": 117.84}, "sites": [["Sr", "4e", 0.0296, 0.0004, 0.3026], ["Sr", "4e", 0.3135, 0.1579, 0.0767], ["Si", "4e", 0.3394, 0.7212, 0.0812], ["O", "4e", 0.155, 0.6773, 0.6411], ["O", "4e", 0.2428, 0.6817, 0.4291], ["O", "4e", 0.2908, 0.0042, 0.5699], ["O", "4e", 0.3459, 0.2307, 0.8222]], "relaxed_in": "r²SCAN", "starting_structure": "a calculated one from the Materials Project"}, "ground_state": {"method": "r²SCAN", "program": "our DFT code", "energy_above_hull_meV_per_atom": 0, "band_gap_eV": 5.4, "magnetic_order": "none"}, "notes_on_the_results": {"notes": ["A second learned potential, PET-MAD, gives its own expansion, likewise of a structure that it relaxed, which moves the gap by −56 meV at 0 K and −107 meV at 300 K, with a slope of −0.244 meV/K.", "Halving that mesh moves the shifts at 0 and 300 K by 31 and 20 meV, and the slope by 0.06 meV/K.", "Another valley lies close to the valence edge, and may shift differently.", "A hole couples so strongly that it may well trap itself, which this theory leaves out.", "In VASP's runs for the vibrations, the gap between the wave vectors of the ground state's edges is 5.40 eV before any shift."]}, "run_times": {"this_property": ["Our DFT code, r²SCAN single point (28 atoms, 24 k-points): 17 s on 4 vCPUs (AMD EPYC).", "Our DFT code, r²SCAN single point, 7 runs (28 atoms, 96 k-points): 11 to 15 s each on 16 vCPUs (AMD EPYC), summing to 87 s.", "Our DFT code, r²SCAN DFPT permittivity and Born charges with their ground state (28 atoms, 24 k-points, further k-points of its own for the field's response): 14 s on 16 vCPUs (AMD EPYC).", "The learned potential PET-OMAD, relaxation, and quasi-harmonic phonons in supercells (28-atom unit cell): 3.1 min on 16 vCPUs (AMD EPYC).", "Our DFT code, r²SCAN single point with band energies, 7 runs (28 atoms, 24 k-points): from 8 s (bands at 35 k-points) to 14 s (bands at 34 k-points) on 16 vCPUs (AMD EPYC), summing to 78 s.", "Our DFT code, r²SCAN single point with band energies, 2 runs (28 atoms, 24 k-points, bands at 5 k-points): 16 to 17 s each on 4 vCPUs (AMD EPYC).", "The learned potential PET-MAD, relaxation, and quasi-harmonic phonons in supercells (28-atom unit cell): 4.8 min on 16 vCPUs (AMD EPYC)."]}}